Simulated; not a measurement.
{"formula": "BaIr2B2", "space_group": "Fddd", "property": "electric field gradients and quadrupole couplings", "method": {"name": "r²SCAN", "program": "dft", "known_error": "These runs use's own PAW data, which differ from the ground state's."}, "notes": ["The gradients are for atoms at rest. Vzz is the tensor's principal value of largest size. A coupling is the size of eQVzz/h, for the isotope's tabulated quadrupole moment Q (Stone, IAEA, INDC(NDS)-0833, 2021).", "Spin–orbit coupling is left out, which can move the gradients at and beside Ir. In our tests it moved some heavy elements' by next to nothing, and Bi's in Bi₂Se₃ by over half."], "caution": "Some of these results are doubtful; see the notes after them.", "structure": {"origin_choice": 2, "cell": {"a": 6.222, "b": 9.56, "c": 10.828}, "sites": [["Ba", "8a", 0.125, 0.125, 0.125], ["Ir", "16g", 0.125, 0.125, 0.493], ["B", "16f", 0.125, 0.456, 0.125]], "relaxed_in": "r²SCAN", "starting_structure": "a calculated one from the Open Quantum Materials Database"}, "values": {"sites": {"Ba": {"Vzz_1e21_V_per_m2": -9.17, "asymmetry": 0.82, "isotope": "137Ba", "quadrupole_coupling_size_MHz": 52.3, "highest_NQR_line_MHz": 29.0}, "Ir": {"Vzz_1e21_V_per_m2": 36.2, "asymmetry": 0.34, "Vzz_axis": "at 60° to its shortest bond (to B)", "isotope": "191Ir", "quadrupole_coupling_size_MHz": 714, "highest_NQR_line_MHz": 364}, "B": {"Vzz_1e21_V_per_m2": 1.08, "asymmetry": 0.82, "isotope": "11B", "quadrupole_coupling_size_MHz": 1.06, "highest_NQR_line_MHz": 0.588}}}, "ground_state": {"method": "r²SCAN", "program": "dft", "energy_above_hull_meV_per_atom": 0, "magnetic_order": "none"}, "notes_on_the_results": {"notes": ["By Löwdin's projections in the DFT code, Ir's d orbitals hold 7.84 electrons, and dxy + dx²−y² − (dxz + dyz)/2 − dz² is −0.36, with z along the axis of Vzz. These counts move charge from anions to cations, so they compare only between sites with like neighbours, and to about 0.03 electron. A positive imbalance makes Vzz more positive, but uneven p orbitals, which aren't counted, often outweigh it.", "The gradient at Ir is less sure than the known error says.", "At Ba and B, a coarser mesh of k-points may change the gradient by up to a quarter, or by 0.04 × 10²¹ V/m² where it is small.", "Where the asymmetry is near 1, Vzz's sign and axis say little."]}, "run_times": {"this_property": ["r²SCAN single point with electric field gradients (10 atoms, 2,592 k-points): 3.1 min on 4 vCPUs (Intel Xeon).", "r²SCAN single point with electric field gradients on a coarser k-mesh as a check (10 atoms, 1,215 k-points): 47 s on 4 vCPUs (Intel Xeon).", "r²SCAN single point (10 atoms, 576 k-points): 33 s on 4 vCPUs (AMD EPYC).", "Together these used 18 vCPU-minutes."]}}